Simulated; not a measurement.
{"formula": "Ag2HgSiSe4", "space_group": "I-42m", "property": "orbital make-up of the electronic states", "method": {"name": "r²SCAN+rVV10, with Löwdin's projections of the states", "program": "our DFT code", "known_error": "In our tests on 61 crystals, our DFT code and VASP agreed within 0.05 eV on a centre and 1 point on a share nine times in ten, but another choice of orbitals often changes a share by 10 to 60% of itself, and typically moves a centre by 0.1 eV, or by 0.3 for an early metal's d and 0.7 for a metal's p."}, "notes": ["Our DFT code projects the states on free atoms' orbitals, made orthogonal by Löwdin's method, and our own script averages over energy, so counts and shares are approximate.", "A shell's centre is the mean energy of the middle 80% of its filled states, over all its element's atoms, and its marks are the means around their 10% and 90% points. Its count includes its share of the bonds, so a formally empty shell has one too.", "Energies are from the valence-band top, and states are counted down to −12 eV, or −17 for Hg 5d, Si 3p and Se 4p. A shell may have gaps between its marks, so its centre is a mean and needn't be a level. Weight in a distant band can pull a mark far out, and the centre too.", "The shares of the highest filled and the lowest empty state are means over any states that are degenerate with them. Those within 0.3 eV can differ, since a flatter band nearby can outweigh that state.", "These states are calculated without spin–orbit coupling, which would split Hg 5d and Se 4p, and could mix or swap the make-up of the band edges.", "The remaining notes are on the crystal's structure and ground state.", "The ground state's two gaps alone don't show whether spin–orbit coupling has inverted the bands.", "r²SCAN+rVV10 puts Cu's and Ag's filled d levels too high, so such a compound's gap is typically 0.6 to 1.1 eV too narrow, and can close."], "caution": "Some of these results are doubtful; see the notes after them.", "values": {"filled_shells": {"Ag 4d": {"electrons_per_atom": 9.8, "centre_eV": -3.4, "lower_mark_eV": -4.5, "upper_mark_eV": -1.6}, "Hg 5d": {"electrons_per_atom": 10.0, "centre_eV": -6.89, "lower_mark_eV": -7.2, "upper_mark_eV": -5.8}, "Si 3p": {"electrons_per_atom": 2.2, "centre_eV": null, "lower_mark_eV": null, "upper_mark_eV": -2.3}, "Se 4p": {"electrons_per_atom": 4.7, "centre_eV": -3.05, "lower_mark_eV": -6.1, "upper_mark_eV": -0.6}}, "shares_within_0.3_eV_of_the_valence_band_top_percent": {"Se 4p": 73, "Ag 4d": 22, "Hg 5d": 1, "Si 3p": 1, "the rest": 3}, "shares_within_0.3_eV_of_the_conduction_band_bottom_percent": {"Se 4p": 24, "Ag 4d": 3, "Hg 5d": 1, "the rest": 72}, "shares_of_the_highest_filled_state_percent": {"Se 4p": 76, "Ag 4d": 21, "Hg 5d": 1, "the rest": 2}, "shares_of_the_lowest_empty_state_percent": {"Se 4p": 14, "Ag 4d": 2, "the rest": 84}}, "structure": {"cell": {"a": 5.827, "c": 11.976}, "sites": [["Ag", "4d", 0, 0.5, 0.25], ["Hg", "2a", 0, 0, 0], ["Si", "2b", 0, 0, 0.5], ["Se", "8i", 0.22, 0.22, 0.3834]], "relaxed_in": "r²SCAN+rVV10", "starting_structure": "a calculated one, made by putting other elements into a structure from the Materials Project or the Crystallography Open Database and relaxing it with the learned potential PET-OMat"}, "ground_state": {"method": "r²SCAN+rVV10", "program": "our DFT code", "energy_above_hull_meV_per_atom": 29, "magnetic_order": "none"}, "notes_on_the_results": {"notes": ["Part of Si 3p lies far down, among the s bands, which pull its lower mark down to −13.4 eV, and can pull its centre too, which comes out at −6.51 eV, so neither is given as a value.", "At the conduction-band bottom the band is so light that few k-points lie near it, so the shares within 0.3 eV of it may be off by 10 points.", "The rest of the states lies in shells that aren't named, such as most elements' outer s, or in no orbital, as between the atoms. At the conduction-band bottom it is so large that the named shells are a poor description. Most metals' empty p shells aren't projected on, so their neighbours' counts and shares take in part of that weight."]}, "run_times": {"this_property": ["Our DFT code, r²SCAN+rVV10 single point with density of states (8 atoms, 6×6×6 k-mesh, 11×11×11 k-mesh for the density of states): 28 s on 16 vCPUs (Intel Xeon)."]}}